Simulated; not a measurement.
{"material": "amorphous In₅₇Ga₃₃Al₁₀ oxide", "nominal_atomic_percent": {"Al": 4.0, "Ga": 13.2, "In": 22.8, "O": 60.0}, "how_its_cells_were_made": "The learned potential PET-MAD-S 1.6 cooled 6 melts of about 100 atoms (starting temperature 3100 to 3400 K) at 68 to 75 K/ps, with its pressure corrected to DFT's, to 45% of their starting temperature, and then to 300 K in a few ps. VASP, in r²SCAN+rVV10 without spin, then relaxed each glass's atoms and volume at 0 K. Springs kept the hot anions from pairing. So fast a quench leaves more disorder than a real glass has, and the composition may really crystallise or unmix.", "cell": "Number 4 of 6. One cell's values scatter about the glass's.", "atoms_in_the_cell": {"Al": 4, "Ga": 14, "In": 22, "O": 60}, "structure": {"method": "A learned potential's quench, last relaxed in r²SCAN+rVV10 by our DFT code.", "cubic_cell_side_angstrom": 10.799, "positions_angstrom": {"Al": [[7.91, 4.15, 1.66], [9.92, 0.94, 0.02], [1.69, 0.2, 5.5], [6.3, 4.56, 7.87]], "Ga": [[3.96, 7.16, 8.09], [1.99, 4.6, 8.79], [0.01, 8.24, 0.39], [6.59, 8.45, 9.28], [7.13, 0.09, 7.3], [3.09, 8.31, 4.76], [6.39, 3.47, 4.81], [9.3, 3.58, 4.1], [8.77, 0.38, 4.76], [10.72, 8.59, 4.8], [5.81, 6.95, 1.07], [0.62, 7.37, 7.99], [4.4, 9.72, 6.81], [3.65, 4.68, 3.0]], "In": [[2.67, 6.56, 0.51], [4.59, 3.72, 0.3], [4.82, 10.75, 9.81], [6.65, 1.49, 2.33], [3.72, 1.42, 3.47], [3.36, 9.44, 1.64], [8.78, 6.18, 10.1], [8.05, 9.73, 1.18], [8.42, 7.97, 6.56], [2.11, 1.6, 0.19], [4.45, 2.33, 7.93], [7.48, 2.61, 9.78], [1.74, 10.0, 8.79], [8.22, 6.97, 2.98], [0.16, 4.31, 0.84], [5.49, 6.28, 5.43], [10.23, 1.25, 7.75], [0.79, 5.89, 3.67], [9.53, 4.69, 7.03], [1.63, 3.59, 5.83], [6.02, 9.42, 3.87], [0.24, 0.64, 2.66]], "O": [[7.65, 3.17, 3.16], [9.88, 1.73, 4.08], [8.96, 1.24, 9.33], [5.66, 3.52, 6.56], [8.44, 1.03, 6.46], [6.51, 9.8, 10.53], [5.33, 4.86, 4.01], [8.25, 1.03, 0.91], [4.02, 1.91, 10.18], [2.93, 10.29, 10.52], [7.65, 10.69, 3.33], [2.34, 8.15, 7.88], [0.63, 0.82, 9.66], [7.14, 5.73, 1.79], [4.2, 7.76, 6.13], [5.99, 10.16, 5.96], [0.85, 10.77, 6.99], [6.53, 3.09, 0.86], [1.85, 3.72, 10.4], [1.52, 7.58, 4.61], [0.04, 3.06, 7.18], [3.22, 5.95, 9.34], [9.61, 4.64, 2.53], [2.2, 1.77, 4.92], [6.76, 8.3, 2.19], [8.07, 4.29, 5.38], [2.27, 0.53, 2.13], [10.08, 7.37, 3.51], [4.34, 7.95, 0.5], [6.73, 6.86, 10.15], [4.41, 5.52, 1.38], [3.67, 0.28, 7.88], [10.69, 4.54, 5.02], [0.1, 2.12, 1.09], [8.83, 4.17, 0.08], [4.93, 8.77, 8.47], [0.1, 6.22, 10.68], [5.6, 1.9, 4.21], [2.84, 3.56, 7.53], [10.49, 7.78, 6.47], [7.13, 7.46, 4.89], [6.2, 1.12, 8.52], [5.5, 3.81, 9.23], [0.7, 10.22, 4.27], [9.01, 7.87, 0.73], [3.2, 10.08, 5.36], [7.7, 9.25, 8.03], [0.18, 8.61, 9.35], [4.23, 8.33, 3.37], [8.8, 6.47, 8.01], [3.67, 3.04, 2.14], [7.92, 4.0, 8.26], [5.6, 6.14, 7.51], [1.81, 5.25, 1.99], [1.61, 8.18, 1.32], [9.06, 9.43, 5.15], [0.72, 5.54, 7.86], [4.99, 0.02, 2.37], [10.27, 10.21, 1.03], [2.62, 4.92, 4.52]]}}, "density": {"method": "The volume that VASP's r²SCAN+rVV10 gave after the learned potential's quench.", "known_error": "It was 4% from the measured density (root mean square) in 45 oxide glasses and dense films.", "g_per_cm3": 6.03}, "thermal_conductivity": {"method": "Calculated by the harmonic theory of Allen and Feldman, in r²SCAN+rVV10 without spin, by our plane-wave PAW DFT code. That relaxed the cell's atoms again at its volume, to 0.003 eV/Å, and found its force constants by perturbation theory, at 500 eV and Γ. They were interpolated to 4×4×4 wavevectors, with the long-ranged forces of the Born charges. A mode's diffusivity sums its couplings to the others by the heat flux, and we gave that sum's delta function a Gaussian's standard deviation of 1.1 meV, which is four spacings of the lower half of the modes. The modes have Bose–Einstein statistics, and the structure is frozen at every temperature. Anharmonicity, the long free paths of sound waves, any electrons' heat and a film's interfaces are left out.", "known_error": "It usually reads low, and it failed its check on films. For about 55 bulk oxide glasses at room temperature, it gave a median 0.8 of the measured value, and 0.65 to 1.1 for eight in ten. About a quarter of those were measured as diffusivities, which we multiplied by our own heat capacities. For 19 oxide and nitride films the median was 0.8 too, but that range was 0.5 to 1.6, and it predicted the changes between one laboratory's films no better than assuming none. In–Zn and In–Ga–Zn oxides read 0.45 to 0.75, and no oxide of Hf or Zr could be checked. Other temperatures are nearly unchecked, and the cold values can be much lower still, as Si₃N₄'s was at 100 K.", "at_300_k_w_per_m_k": 0.797, "along_x_y_and_z_at_300_k_w_per_m_k": [0.851, 0.777, 0.764], "by_temperature_w_per_m_k": {"100 K": 0.44, "150 K": 0.581, "200 K": 0.68, "250 K": 0.749, "300 K": 0.797, "400 K": 0.856, "500 K": 0.888, "600 K": 0.907}}, "dielectric_response": {"method": "Perturbation theory in r²SCAN+rVV10 by our DFT code, on a shifted 2×2×2 mesh, with the ions' part from the harmonic modes at Γ. One soft mode can dominate that part in a cell.", "known_error": "These weren't themselves checked against measurements. In 356 oxide cells both constants were a median 2% above those of a method in VASP, whose static constant erred by about 25% against measured oxides. That one was 1.6 to 1.8 times too high for five of nine films with much La or Zr, and only 0.4 to 0.6 of the four highest measured constants, those of Nb₂O₅, SrTa₂O₆, LaLuO₃ and a bismuth borate.", "electronic_dielectric_constant": 4.0, "static_dielectric_constant": 13.6, "mean_born_charges_e": {"Al": 2.77, "Ga": 2.97, "In": 3.25, "O": -2.07}}, "run_times": ["r²SCAN+rVV10 relaxation, perturbation theory with a field and Allen–Feldman sums in our DFT code (100 atoms): 553 s on 16 vCPUs (AMD EPYC)."]}